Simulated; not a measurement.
{"series": "A metal's adatom takes a ligand from the terrace and desorbs (the metal and its face: Rh on Rh(111); the atoms of that element that it already has: 0; its other ligands, which are O atoms: 0; the atoms of that element on the cell's terrace: 1)", "what_changes": "the element that it takes", "about": "These values are gathered from the members' own records, and the series may have further members that aren't given here. A pair of members is compared in the methods that have both. The methods disagree on it if two put it in opposite orders, each by more than any stated margin, and it's otherwise too close to tell if one is within that margin. Signs are counted likewise. A percentage is null where the mean size is within the margin. Agreement between methods doesn't show that they're right.", "quantities": [{"quantity": "the barrier to the ligand's uptake, from the lowest earlier minimum, in eV", "methods_and_checks": ["Plane-wave PAW DFT on slabs in the DFT code, with no zero-point terms. A learned potential proposed the structures, r²SCAN+rVV10 converged them, and any other method is a single point on those. This sort of step hasn't been checked against measurements. In a related check of 14 measured bonds of H, O, Cl and I atoms to metals, r²SCAN+rVV10 overbound by a mean 12% (28% in the four with a halogen), where RPBE erred by 5%. The methods' agreement is therefore also counted without them. Each member's path starts from just one arrangement. So a difference of several tenths of an eV, or as much as a barrier itself, may only reflect the side from which the ligand comes, or a missed path."], "members": [{"member": "O", "note": "Its own record lists a doubt.", "r²SCAN+rVV10": 0.34, "rev-vdW-DF2": 0.35, "RPBE": 0.35}, {"member": "F", "note": "Its own record lists a doubt. The barrier's saddle is that of the approach across the terrace, with the new bond's atoms still 3.4 Å apart. Its path ends 0.39 eV above the lowest adsorbed product found.", "r²SCAN+rVV10": 0.16, "rev-vdW-DF2": 0.11, "RPBE": 0.02}, {"member": "Cl", "note": "Its own record lists a doubt.", "r²SCAN+rVV10": 0.23, "rev-vdW-DF2": 0.21, "RPBE": 0.2}, {"member": "Br", "note": "Its own record lists a doubt. The barrier counts from before a move of 2.7 Å to the path's start, whose own saddle wasn't located. ", "r²SCAN+rVV10": 0.22, "rev-vdW-DF2": 0.2, "RPBE": 0.17}], "agreement": {"margin": 0.03, "rev-vdW-DF2 against r²SCAN+rVV10": {"on_each_member's_sign": {"agree": 4, "disagree": 0}, "on_each_pair's_order": {"agree": 5, "disagree": 0, "too_close_to_tell": 1}, "mean_difference": -0.02, "mean_absolute_difference_as_percent_of_the_mean_size": 10.5, "mean_absolute_difference_in_changes_between_members_as_percent_of_their_mean_size": 32.7}, "RPBE against r²SCAN+rVV10": {"on_each_member's_sign": {"agree": 3, "disagree": 0, "too_close_to_tell": 1}, "on_each_pair's_order": {"agree": 5, "disagree": 0, "too_close_to_tell": 1}, "mean_difference": -0.0525, "mean_absolute_difference_as_percent_of_the_mean_size": 24.2, "mean_absolute_difference_in_changes_between_members_as_percent_of_their_mean_size": 85.5}}}, {"quantity": "the reaction energy of the ligand's uptake, to the lowest adsorbed product found, in eV", "methods_and_checks": ["Plane-wave PAW DFT on slabs in the DFT code, with no zero-point terms. A learned potential proposed the structures, r²SCAN+rVV10 converged them, and any other method is a single point on those. This sort of step hasn't been checked against measurements. In a related check of 14 measured bonds of H, O, Cl and I atoms to metals, r²SCAN+rVV10 overbound by a mean 12% (28% in the four with a halogen), where RPBE erred by 5%. The methods' agreement is therefore also counted without them."], "members": [{"member": "O", "note": "Its own record lists a doubt.", "r²SCAN+rVV10": 0.2, "rev-vdW-DF2": 0.21, "RPBE": 0.21}, {"member": "F", "note": "Its own record lists a doubt.", "r²SCAN+rVV10": -0.5, "rev-vdW-DF2": -0.64, "RPBE": -0.81}, {"member": "Cl", "note": "Its own record lists a doubt.", "r²SCAN+rVV10": 0.05, "rev-vdW-DF2": -0.02, "RPBE": -0.13}, {"member": "Br", "note": "Its own record lists a doubt.", "r²SCAN+rVV10": 0.07, "rev-vdW-DF2": 0.03, "RPBE": -0.04}], "agreement": {"margin": 0.03, "rev-vdW-DF2 against r²SCAN+rVV10": {"on_each_member's_sign": {"agree": 2, "disagree": 0, "too_close_to_tell": 2}, "on_each_pair's_order": {"agree": 5, "disagree": 0, "too_close_to_tell": 1}, "mean_difference": -0.06, "mean_absolute_difference_as_percent_of_the_mean_size": 31.7, "mean_absolute_difference_in_changes_between_members_as_percent_of_their_mean_size": 22.6}, "RPBE against r²SCAN+rVV10": {"on_each_member's_sign": {"agree": 2, "disagree": 2}, "on_each_pair's_order": {"agree": 5, "disagree": 0, "too_close_to_tell": 1}, "mean_difference": -0.148, "mean_absolute_difference_as_percent_of_the_mean_size": 74.4, "mean_absolute_difference_in_changes_between_members_as_percent_of_their_mean_size": 48.6}}}, {"quantity": "the desorption energy of the lowest adsorbed product found, in eV", "methods_and_checks": ["Plane-wave PAW DFT on slabs in the DFT code, with no zero-point terms. A learned potential proposed the structures, r²SCAN+rVV10 converged them, and any other method is a single point on those. This sort of step hasn't been checked against measurements. In a related check of 14 measured bonds of H, O, Cl and I atoms to metals, r²SCAN+rVV10 overbound by a mean 12% (28% in the four with a halogen), where RPBE erred by 5%. The methods' agreement is therefore also counted without them."], "members": [{"member": "O", "note": "Its own record lists a doubt.", "r²SCAN+rVV10": 4.38, "rev-vdW-DF2": 4.22, "RPBE": 3.06}, {"member": "F", "note": "Its own record lists a doubt.", "r²SCAN+rVV10": 4.3, "rev-vdW-DF2": 4.46, "RPBE": 3.48}, {"member": "Cl", "note": "Its own record lists a doubt.", "r²SCAN+rVV10": 4.2, "rev-vdW-DF2": 4.36, "RPBE": 3.1}, {"member": "Br", "note": "Its own record lists a doubt.", "r²SCAN+rVV10": 4.36, "rev-vdW-DF2": 4.48, "RPBE": 3.17}], "agreement": {"margin": 0.03, "all methods but RPBE": {"on_each_member's_sign": {"agree": 4, "disagree": 0}, "on_each_pair's_order": {"agree": 2, "disagree": 2, "too_close_to_tell": 2}}, "all methods": {"on_each_member's_sign": {"agree": 4, "disagree": 0}, "on_each_pair's_order": {"agree": 2, "disagree": 3, "too_close_to_tell": 1}}, "rev-vdW-DF2 against r²SCAN+rVV10": {"on_each_member's_sign": {"agree": 4, "disagree": 0}, "on_each_pair's_order": {"agree": 2, "disagree": 2, "too_close_to_tell": 2}, "mean_difference": 0.07, "mean_absolute_difference_as_percent_of_the_mean_size": 3.5, "mean_absolute_difference_in_changes_between_members_as_percent_of_their_mean_size": 166.7}, "RPBE against r²SCAN+rVV10": {"on_each_member's_sign": {"agree": 4, "disagree": 0}, "on_each_pair's_order": {"agree": 2, "disagree": 3, "too_close_to_tell": 1}, "mean_difference": -1.11, "mean_absolute_difference_as_percent_of_the_mean_size": 25.7, "mean_absolute_difference_in_changes_between_members_as_percent_of_their_mean_size": 265.0}}}, {"quantity": "the reaction energy, to the product in the gas, in eV", "methods_and_checks": ["Plane-wave PAW DFT on slabs in the DFT code, with no zero-point terms. A learned potential proposed the structures, r²SCAN+rVV10 converged them, and any other method is a single point on those. This sort of step hasn't been checked against measurements. In a related check of 14 measured bonds of H, O, Cl and I atoms to metals, r²SCAN+rVV10 overbound by a mean 12% (28% in the four with a halogen), where RPBE erred by 5%. The methods' agreement is therefore also counted without them."], "members": [{"member": "O", "note": "Its own record lists a doubt.", "r²SCAN+rVV10": 4.58, "rev-vdW-DF2": 4.43, "RPBE": 3.27}, {"member": "F", "note": "Its own record lists a doubt.", "r²SCAN+rVV10": 3.8, "rev-vdW-DF2": 3.82, "RPBE": 2.67}, {"member": "Cl", "note": "Its own record lists a doubt.", "r²SCAN+rVV10": 4.25, "rev-vdW-DF2": 4.34, "RPBE": 2.97}, {"member": "Br", "note": "Its own record lists a doubt.", "r²SCAN+rVV10": 4.42, "rev-vdW-DF2": 4.5, "RPBE": 3.12}], "agreement": {"margin": 0.03, "all methods but RPBE": {"on_each_member's_sign": {"agree": 4, "disagree": 0}, "on_each_pair's_order": {"agree": 5, "disagree": 1}}, "all methods": {"on_each_member's_sign": {"agree": 4, "disagree": 0}, "on_each_pair's_order": {"agree": 5, "disagree": 1}}, "rev-vdW-DF2 against r²SCAN+rVV10": {"on_each_member's_sign": {"agree": 4, "disagree": 0}, "on_each_pair's_order": {"agree": 5, "disagree": 1}, "mean_difference": 0.01, "mean_absolute_difference_as_percent_of_the_mean_size": 2.0, "mean_absolute_difference_in_changes_between_members_as_percent_of_their_mean_size": 31.1}, "RPBE against r²SCAN+rVV10": {"on_each_member's_sign": {"agree": 4, "disagree": 0}, "on_each_pair's_order": {"agree": 6, "disagree": 0}, "mean_difference": -1.25, "mean_absolute_difference_as_percent_of_the_mean_size": 29.4, "mean_absolute_difference_in_changes_between_members_as_percent_of_their_mean_size": 22.3}}}]}